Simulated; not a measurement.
{"formula": "CoNiRh", "space_group": "P2_1/m", "property": "relaxed structure and formation energy", "method": {"name": "r²SCAN", "program": "dft", "known_error": "On magnetic metals in our tests, it missed measured formation enthalpies by 0.08 eV per atom and volumes by 2% on average. Its competing phases and elements may have used any of our builds. Put on one zero, their energies agreed within 0.13 meV per atom in nine of ten, but about one magnetic run in fifty ended in another state."}, "notes": ["A learned potential took the relaxation's first steps, and DFT finished it. No distortion of lower symmetry was looked for, except any that an order of spins or orbitals brings, so the crystal may be unstable against one.", "The hull is built from a list of measured and predicted phases of these elements, in the same method. Most of those were relaxed by a learned potential and then loosely by DFT, which in a few left the potential's cell as it was.", "In our tests the cohesive energies of 22 transition metals missed by 0.4 eV per atom on average, and a compound carries its elements' errors in proportion.", "The states at the Fermi level are averaged over about 0.1 eV.", "The formation energy is relative to ferromagnetic fcc Co (lower in r²SCAN than its usual form), ferromagnetic fcc Ni and fcc Rh.", "Our list of phases has no other structure of this formula, so none was compared.", "r²SCAN puts the magnetic metals Cr, Fe and Co too low in energy beside many of their compounds, so one that has been made can seem unstable, most of all where that element is among its competing phases. In our tests, the formation energies of CoSb, Co₂P, Zr₂Co, HfCo₂, FeGe, FeSi and Cr₃Si lay about 0.1 to 0.2 eV per atom above measured ones, but those of Pt's alloys with Cr or Fe (CrPt₃, FePt, FePt₃ and Fe₃Pt) lay about as far below.", "The calculation leaves out spin–orbit coupling, which is strong on Rh, and can change or remove the moments, and with them the order and any gap.", "r²SCAN can give a metal moments that are too large, or that the real one lacks, and can choose the wrong order."], "structure": {"cell": {"a": 4.406, "b": 2.608, "c": 6.433, "beta": 104.09}, "sites": [["Co", "2e", 0.2329, 0.25, 0.4937], ["Ni", "2e", 0.0237, 0.25, 0.8324], ["Rh", "2e", 0.4786, 0.25, 0.1782]], "relaxed_in": "r²SCAN", "before_relaxation": {"source": "a calculated one from the Alexandria database", "space_group": "P2_1/m", "cell": {"a": 4.464, "b": 2.63, "c": 6.468, "beta": 103.85}, "sites": [["Co", "2e", 0.2337, 0.25, 0.4953], ["Ni", "2e", 0.0233, 0.25, 0.8297], ["Rh", "2e", 0.4765, 0.25, 0.1765]]}}, "values": {"formation_energy_eV_per_atom": 0.023, "energy_above_hull_meV_per_atom": 41, "cohesive_energy_eV_per_atom": 4.92, "band_gap_eV": 0.0, "states_at_fermi_level_per_eV_per_atom": 0.94, "unenhanced_sommerfeld_coefficient_mJ_per_K2_per_mol_of_atoms": 2.21, "density_g_per_cm3": 10.22, "volume_Å3_per_atom": 11.95, "magnetic_order": "ferromagnetic", "kind_of_order_is_decided_in_this_method": true, "net_moment_μB_per_formula_unit": 3.65, "dimensions_of_bonding": 3, "is_polar": false, "nearest_neighbours_Å": {"Co–Co": 2.45, "Co–Ni": 2.5, "Co–Rh": 2.52}, "neighbours": {"Co": "6 Co (2 at 2.45, 2 at 2.61 and 2 at 2.67 Å), 3 Ni (2 at 2.50 and 1 at 2.56 Å) and 3 Rh (1 at 2.52 and 2 at 2.54 Å) [cuboctahedron]", "Ni": "3 Co (2 at 2.50 and 1 at 2.56 Å), 5 Rh (2 at 2.56, 2 at 2.57 and 1 at 2.61 Å) and 4 Ni (2 at 2.57 and 2 at 2.61 Å) [anticuboctahedron]", "Rh": "3 Co (1 at 2.52 and 2 at 2.54 Å), 5 Ni (2 at 2.56, 2 at 2.57 and 1 at 2.61 Å) and 4 Rh (2 at 2.61 and 2 at 2.68 Å) [anticuboctahedron]"}, "lowest_mixture_of_other_formulas": [{"formula": "Co7Rh6", "space_group": "R-3m", "share_of_atoms": 0.596, "formation_energy_eV_per_atom": -0.029, "structure_is_from": "our own calculations"}, {"formula": "Ni4Rh", "space_group": "I4/m", "share_of_atoms": 0.292, "formation_energy_eV_per_atom": -0.002, "structure_is_from": "Alexandria"}, {"formula": "CoNi8", "space_group": "I4/mmm", "share_of_atoms": 0.113, "formation_energy_eV_per_atom": -0.007, "structure_is_from": "Alexandria"}], "energy_above_that_mixture_meV_per_atom": 41}, "run_times": {"relaxation_and_ground_state": ["The learned potential PET-OMat, first guess at the structure, which DFT may not use (6 atoms): 10 s on 4 vCPUs (AMD EPYC).", "r²SCAN single point, 13 runs (6 atoms): from 17 s (120 k-points, spin-polarised) to 69 s (600 k-points, spin-polarised, light settings) on 4 vCPUs (Intel Xeon), summing to 9.4 min.", "r²SCAN single point, 31 runs (spin-polarised): from 6 s (12 atoms, 312 k-points, light settings) to 58 s (24 atoms, 286 k-points) on 16 vCPUs, summing to 12 min.", "r²SCAN relaxation, 6 runs (spin-polarised): from 23 s (12 atoms, 252 k-points, 5 steps) to 78 s (12 atoms, 270 k-points, 10 steps) on 16 vCPUs (Intel Xeon), summing to 3.9 min.", "r²SCAN single point with band energies, 2 runs (6 atoms, 1,144 k-points, bands at 404 k-points, spin-polarised): 16 to 22 s each on 16 vCPUs.", "Together these used 5.0 vCPU-hours."]}}